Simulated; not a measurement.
{"formula": "Li4NH", "space_group": "I4_1/a", "property": "band gap", "method": {"name": "HSE06, without phonons or spin–orbit coupling, but for the values that name the coupling", "program": "dft", "known_error": "In our tests on 150 semiconductors to which it gave 1 to 4 eV, HSE06 missed the measured gap by 0.3 eV on average, and was up to about 1 eV too narrow in ionic ones."}, "notes": ["HSE06's band edges were sought on its k-mesh, at points where the ground state's bands lie at or near their edges, and where its own levels pointed to a narrower gap. So a place that symmetry doesn't fix is usually taken from those bands, and is only rough.", "Coordinates of k are in the reciprocal axes of the conventional cell."], "structure": {"origin_choice": 2, "cell": {"a": 4.831, "c": 9.832}, "sites": [["Li", "16f", 0.1922, 0.0441, 0.2824], ["N", "4a", 0, 0.25, 0.125], ["H", "4b", 0, 0.25, 0.625]], "relaxed_in": "r²SCAN", "starting_structure": "a measured one from the Crystallography Open Database"}, "values": {"band_gap_eV": 3.01, "gap_type": "indirect", "valence_top_at": "near k = (0.37, 0.42, 0.44)", "conduction_bottom_at": "Γ", "least_direct_gap_eV": 3.41, "least_direct_gap_at": "Γ", "band_gap_with_spin_orbit_eV": 3.01}, "ground_state": {"method": "r²SCAN", "program": "dft", "energy_above_hull_meV_per_atom": 0, "band_gap_eV": 2.47, "magnetic_order": "none"}, "notes_on_the_results": {"notes": ["Spin–orbit coupling doesn't change the gap in r²SCAN on this structure, and so is taken not to change HSE06's."]}, "run_times": {"this_property": ["HSE06 single point with band energies (12 atoms, 75 k-points, bands at 7 k-points): 10 s on 16 vCPUs (AMD EPYC).", "r²SCAN+SOC single point with band energies (12 atoms, 75 k-points, with a search for the band edges over many further k-points): 5 s on 16 vCPUs (AMD EPYC).", "Together these used 4.0 vCPU-minutes.", "Of these, the runs added for a study of the band edges with spin–orbit coupling (methods run: r²SCAN+SOC) used 80 vCPU-seconds.", "A calculation may also rest on runs that weren't added for it."]}}